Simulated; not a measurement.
{"formula": "BaMg3Ag2", "space_group": "P6/mmm", "property": "optical response and colour of a metal", "method": {"name": "r²SCAN", "program": "dft", "known_error": "In our tests on 21 metals, its reflectance near 633 nm missed the measured one by 4 percentage points in the median, but by 19 to 28 in copper, TiN and AuAl₂, and in an earlier test by 38 in VN."}, "notes": ["The spectrum is that of independent particles, without local fields or spin–orbit coupling. The free electrons' damping isn't calculated, but taken as 0.1 eV. The transitions between bands are smeared by 0.1 eV, and their lifetimes, which would smooth peaks and dips, are left out.", "A reflectance is a flat surface's at normal incidence, and the colour is that of its mirror reflection in daylight. They and ε are means over polarisations. The film is free-standing and has that mean ε, and the sunlight is AM1.5G. The sphere is far smaller than the wavelength, and a value for a range is a mean over photon energy.", "r²SCAN puts the filled d bands of Ag too high, so any transitions from them begin too low, in a true metal by some tenths of an eV.", "The lowest plasmon is taken as the first energy at which ε₁ rises through zero with an ε₂ under 2, or under 5 if that zero is sharp. The strongest peak of energy loss can lie far higher. Over 8 eV ε₁ often grazes zero, so the plasmon can be many eV wide, and another zero could have counted. Its energy hasn't been tested against measurement."], "values": {"unscreened_plasma_energy_of_free_electrons_eV": 4.05, "least_unscreened_plasma_energy_over_polarisations_eV": 3.17, "polarisation_of_plasmon_and_onset": "along c", "lowest_plasmon_eV": 8.51, "interband_onset_eV": null, "reflectance_percent": {"450 nm": 70, "550 nm": 74, "633 nm": 74, "650 nm": 74}, "permittivity_at_633_nm": {"ε1": -14, "ε2": 12}, "interband_ε2": {"0.5 eV": 108, "0.75 eV": 57, "1 eV": 33, "1.25 eV": 24, "1.5 eV": 22, "2 eV": 11, "3 eV": 4.6, "5 eV": 2.5}, "plasmonic_quality_−ε1/ε2_at_633_nm": 1.2, "colour_CIELAB": {"L*": 89, "a*": -1, "b*": 3, "C*": 3}, "sunlight_absorbed_by_an_opaque_piece_percent": 25, "daylight_through_a_10_nm_film_percent": 35, "width_of_hyperbolic_range_eV": 0.0, "absorption_of_a_small_sphere_in_water_um2_per_um3": {"400 to 700 nm": 25, "700 to 1350 nm": 3.7}, "mean_interband_ε2_from_800_to_2500_nm": 42}, "structure": {"cell": {"a": 10.699, "c": 4.637}, "sites": [["Ba", "1a", 0, 0, 0], ["Ba", "2d", "1/3", "2/3", 0.5], ["Mg", "3f", 0.5, 0, 0], ["Mg", "6k", 0.3009, 0, 0.5], ["Ag", "6l", 0.1863, 0.3726, 0]], "relaxed_in": "r²SCAN", "starting_structure": "a calculated one from the Alexandria database"}, "ground_state": {"method": "r²SCAN", "program": "dft", "energy_above_hull_meV_per_atom": 6, "magnetic_order": "none"}, "notes_on_the_results": {"notes": ["The free electrons' plasma energy is 4.05 eV (3.2 across c and 5.4 along c). The plasmon is given for light polarised along c, where the crystal conducts best. With the transitions between bands, the lowest plasmon lies at 8.51 eV, where that polarisation's ε₁ rises through zero and ε₂, with the free electrons' part, is 0.85.", "For light polarised along c, the ε₂ of the transitions between bands is already over 1 at 0.3 eV, the lowest energy that is looked at, so no onset is given. A clear window, in which it stays under 1 just above the plasmon, is looked for only where the plasmon lies under 5 eV.", "At 633 nm, depending on the polarisation, it reflects 71% across c and 80% along c, a contrast of 9 points.", "Between 0.5 and 5 eV, a small sphere of it in water absorbs with its most prominent peak at 4.36 eV, where its cross-section for each volume is 151 μm² per μm³ and ε is −2.5 + 2.5i for the polarisation that absorbs most. The sphere's plasmon needs ε₁ near −3.5 and a small ε₂."]}, "run_times": {"this_property": ["r²SCAN single point with independent-particle optics (18 atoms, 160 k-points, 262 bands, k·p interpolation between the k-points): 68 s on 16 vCPUs (AMD EPYC)."]}}